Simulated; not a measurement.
{"fragment": "SiI3N(C(CH3)(NCH3))(CH3)", "formula": "SiC4H9N2I3", "face": "CoSi₂(110)", "about": "Part of a network of reactions for the thermal atomic layer deposition of CoSi2 on itself. The slab was cut from the crystal at rev-vdW-DF2's lattice (a = 5.349 Å), and is 7.6 Å thick, with its lowest 60% of atoms held and Co and Si outermost. In rev-vdW-DF2 its surface energy is 16% above that of the lowest face that was tried, (111), at chemical potentials midway between those of the film's equilibria with its two neighbouring solids. In rev-vdW-DF2's tests of this slab with Cl, CO and an adatom, a finer k-mesh than the energies' moved an energy of adsorption by up to 0.03 eV (1.8%), a wider cell (where the site was the same) by 0.02 eV (1.3%), and more held layers by 0.03 eV (1.8%), where the percentages are of those energies' mean size.", "method": "Plane-wave PAW DFT. rev-vdW-DF2 made the structures and vibrations, from starts that learned potentials proposed, and r²SCAN+rVV10, optB88-vdW and RPBE are single points on those structures. optB88-vdW is close kin to rev-vdW-DF2, so their agreement shows little, and RPBE has no dispersion, so it binds large fragments too weakly. A star marks what is adsorbed. Each fragment is alone in its cell on a clean face, where a film that grows is crowded and rough. Energies are electronic, with no zero-point energy unless they say so. The slab is Co40Si80, with its lowest 72 atoms held, in a cell of 1.62 nm² by 27.5 Å, with a dipole correction. Its k-mesh is 2×2 shifted for structures and 2×2 shifted for energies, which are extrapolated from a Gaussian smearing of 0.2 eV. Each energy had a search for lower electronic states. rev-vdW-DF2's also tested for a magnet, and the other methods have spin only where it found one. Free molecules and solids were relaxed in rev-vdW-DF2 too, in cells and meshes of their own, and each method has one cutoff for them and the slab. Atoms count as bonded within 1.22 times the sum of their covalent radii plus 0.1 Å, and hollows of different stacking aren't told apart. Wavenumbers are with the slab held still, so by the reduced mass the stretch of a bond to one of its atoms is too low, by up to about half where that atom is much the lighter.", "search": "The learned potential PET-MAD relaxed 112 starts, which were made by bringing the free molecule down onto the face, so a form that lies behind a barrier isn't among them. It then tried 96 changes to the lowest. Another learned potential relaxed 144 more starts. DFT relaxed 4 of the proposed structures.", "known_errors": ["Against 9 binding energies of H, O and small molecules on Ru, Rh and Ir, derived from measurements, the mean absolute error was 0.33 eV (29% of the mean size) in rev-vdW-DF2, 0.49 (43%) in r²SCAN+rVV10, 0.33 (29%) in optB88-vdW and 0.29 (25%) in RPBE. In rev-vdW-DF2, all of them were too strong. RPBE's error is mostly that of NH₃ and two alkanes, which it binds too weakly or not at all. In rev-vdW-DF2, 7 differences between them of over 0.2 eV (0.61 on average) were 25% off, and 100% had the right sign. So rev-vdW-DF2 missed our pass mark (0.2 eV and 25%, with differences under 50% off and 85% right in sign). Trends between faces are barely tested. No measured case had a halogen, a precursor or a large ligand, or was on Mo or a compound.", "A random 75 early fragments were searched again, about three times as hard and from another seed. In rev-vdW-DF2 that found a state over 0.1 eV lower (3% of a mean formation energy) in 6 of them, by at most 0.8 eV. The larger ones among them had had about 50 to 65 starts on PET-MAD, where later ones have 112."], "adsorption_energy_eV": {"reaction": "SiI3N(C(CH3)(NCH3))(CH3)(g) → SiI3N(C(CH3)(NCH3))(CH3)*", "rev-vdW-DF2": -0.98, "r²SCAN+rVV10": -1.24, "optB88-vdW": -1.11, "RPBE": 1.33, "range": "2.57 eV, 221% of their mean size (0.26 eV without RPBE)", "signs": "differ, but only by RPBE's"}, "formation_energy_eV": {"reaction": "4 CH4(g) + 2 NH3(g) + SiH4(g) + 3 HI(g) → SiI3N(C(CH3)(NCH3))(CH3)* + 10 H2(g)", "rev-vdW-DF2": 0.84, "r²SCAN+rVV10": 1.1, "optB88-vdW": 0.59, "RPBE": 4.64, "range": "4.05 eV, 226% of their mean size (0.51 eV without RPBE)", "signs": "agree"}, "desorption": {"about": "Whole, by detailed balance with an ideal gas, assuming that every collision sticks with no barrier, on 15 sites a nm². It may react sooner. The adsorbate's atoms vibrate harmonically on a rigid slab, with imaginary modes and those under 50 cm⁻¹ raised to that, which understates the entropy of what is loosely bound.", "°C": [200, 300, 400], "rev-vdW-DF2_zero_point_change_on_adsorbing_eV": -0.01, "free_energy_of_adsorption_at_10_Pa_eV": {"rev-vdW-DF2": [0.69, 1.04, 1.39], "r²SCAN+rVV10": [0.44, 0.79, 1.14], "optB88-vdW": [0.57, 0.92, 1.27]}, "log10_rate_constant_per_s": {"rev-vdW-DF2": [10.9, 12.7, 13.9], "r²SCAN+rVV10": [8.3, 10.5, 12.0], "optB88-vdW": [9.6, 11.6, 13.0], "range": [2.6, 2.2, 1.9]}, "unbound_at_this_structure_or_too_weakly_bound_for_a_rate_in": ["RPBE"]}, "in_rev-vdW-DF2": {"bonded": "N to 1 Si; C to 1 Si; I to 1 Co", "bonds_to_the_slab_Å": {"N5–Si(s)": [1.77], "C6–Si(s)": [2.04], "I18–Co(s)": [2.64]}, "own_bonds_Å": {"C1–N5": 1.46, "N5–C6": 1.44, "C6–C7": 1.53, "C6–N11": 1.53, "N11–C12": 1.47, "N11–Si16": 1.71, "Si16–I17": 2.49, "Si16–I18": 2.49, "Si16–I19": 2.49}, "bader_charge_e": -1.15, "bader_charges_e": {"C1": 0.32, "N5": -1.39, "C6": 0.12, "C7": 0.0, "N11": -1.43, "C12": 0.3, "Si16": 1.99, "I17": -0.44, "I18": -0.33, "I19": -0.4}, "work_function_eV": {"clean": 5.1, "with_it": 4.53}, "d_band_centre_of_the_bonded_atoms_when_clean_eV": -1.15, "largest_move_of_a_slab_atom_Å": 0.23, "wavenumbers_cm-1": "16 23 32 43 51 69 81 89 101 114 130 165 172 183 226 247 257 270 279 313 349 368 384 412 443 471 629 686 824 865 999 1020 1029 1060 1073 1078 1144 1173 1186 1346 1384 1385 1400 1413 1422 1430 1435 1451 2860 2874 2924 2932 2937 2968 2990 2991 3022", "poses_and_their_eV_above_it_on_the_structures_mesh": [["N to 1 Si; C to 1 Si; I to 1 Co", 0.0], ["N to 1 Si; C to 1 Si; I to 1 Co", 0.06], ["N to 1 Si; C to 1 Co; N to 1 Co; I to 1 Co", 0.08]], "structure_Å": "C1 0.00 0.00 2.55; H2 0.95 0.56 2.66; H3 -0.33 -0.34 3.54; H4 -0.76 0.71 2.18; N5 0.13 -1.10 1.59; C6 0.85 -2.28 1.97; C7 2.01 -1.96 2.92; H8 2.64 -1.17 2.48; H9 1.64 -1.62 3.90; H10 2.65 -2.84 3.08; N11 -0.11 -3.28 2.62; C12 -1.43 -2.77 3.05; H13 -1.37 -2.13 3.95; H14 -2.10 -3.61 3.27; H15 -1.91 -2.20 2.24; Si16 0.30 -4.70 3.48; I17 0.60 -4.33 5.92; I18 2.40 -5.66 2.56; I19 -1.42 -6.48 3.21; Si(s) -0.61 -1.03 -0.01; Si(s) 1.61 -2.84 0.15; Co(s) 1.70 -5.20 0.05"}, "doubts": ["Some of these results are doubtful; see the notes after them."], "notes_on_the_results": {"doubts": ["In DFT 1 of its 4 starts didn't stay whole, and the lowest of those became CH3CNCH3* + SiI3NCH3*, so this minimum may be a high and short-lived one, whose energy is no guide to how strongly the face binds it."]}, "run_times": ["a search for a fragment's poses with the learned potential PET-MAD (139 atoms): 1,509 s on 16 vCPUs (Intel Xeon).", "relaxations with a learned potential, and not DFT (139 atoms): 29 s on one shared H100.", "rev-vdW-DF2 relaxation of a slab, 5 runs (120 to 139 atoms): 55 to 635 s each on 16 vCPUs (AMD EPYC, Intel Xeon).", "rev-vdW-DF2 single point on a slab, with a search for lower electronic states, 4 runs (120 to 139 atoms): 70 to 954 s each on 16 vCPUs (AMD EPYC, Intel Xeon).", "r²SCAN+rVV10 single point on a slab, with a search for lower electronic states, 2 runs (120 to 139 atoms): 187 to 239 s each on 16 vCPUs (AMD EPYC).", "optB88-vdW single point on a slab, with a search for lower electronic states, 2 runs (120 to 139 atoms): 33 to 202 s each on 16 vCPUs (AMD EPYC, Intel Xeon).", "RPBE single point on a slab, with a search for lower electronic states, 2 runs (120 to 139 atoms): 49 to 87 s each on 16 vCPUs (AMD EPYC, Intel Xeon).", "rev-vdW-DF2 force constants of an adsorbate by finite differences in the DFT code, 4 runs (139 atoms): 556 to 1,561 s each on 16 vCPUs (AMD EPYC, Intel Xeon)."]}